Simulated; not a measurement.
{"formula": "Tl2Hg3S4", "space_group": "C2/c", "property": "relaxed structure and ground state", "method": {"name": "HSEsol", "program": "dft", "in_general": "The crystal is relaxed with density functional theory in a plane-wave PAW code, using HSEsol, a hybrid of PBEsol with a quarter of exact exchange at short range, with spin. DFT starts from a learned potential's guess (PET-MAD or PET-OMat) where that lies near the starting structure, and from the starting structure too where the guess goes far. A few collinear magnetic orders are tried wherever a moment survives, and the relaxation keeps the starting symmetry unless such an order lowers it. All this is at 0 K, for perfectly ordered crystals, without zero-point energy, spin–orbit coupling, a Hubbard U or long-range dispersion forces. Here r²SCAN relaxes each crystal first and searches its magnetic orders. HSEsol then relaxes it again on a coarser k-mesh, and its energy is corrected to the usual mesh by the change that r²SCAN shows between the two. In HSE06, where we tested it, that leaves an error of about 2 meV per atom in an insulator, and up to 20 in a metal. Where both functionals give a crystal no moments and a gap of over 0.15 eV, and r²SCAN shows that the coarser mesh displaces its structure, that is corrected in the same way.", "caveats": ["Spin–orbit coupling, which is left out, may narrow this gap. In our tests on 202 insulators with thallium, pooled over methods from PBE and r²SCAN to hybrids and G₀W₀, it took 0.15 eV off the gap in the median, and up to 1.0.", "HSEsol keeps HSE06's screening length, which HSE06's authors chose partly by its agreement with 13 solids' measured band gaps, and this crystal may have been among them."]}, "values": {"volume_Å3_per_atom": 25.51, "density_g_per_cm3": 8.24, "formation_energy_eV_per_atom": -0.286, "band_gap_eV": 2.25, "least_direct_gap_eV": 2.4, "magnetic_order": "none"}, "structure": {"cell": {"a": 11.554, "b": 6.667, "c": 13.046, "beta": 113.97}, "sites": [["Tl", "8f", 0.1823, 0.0749, 0.0545], ["Hg", "4e", 0, 0.1194, 0.25], ["Hg", "8f", 0.0599, 0.3898, 0.6508], ["S", "8f", 0.0827, 0.3448, 0.4234], ["S", "8f", 0.1775, 0.1148, 0.7522]], "relaxed_in": "HSEsol", "starting_structure": "a measured one from the Crystallography Open Database", "before_relaxation": {"space_group": "C2/c", "cell": {"a": 11.493, "b": 6.695, "c": 12.937, "beta": 114.98}, "sites": [["Tl", "8f", 0.174, 0.0785, 0.0494], ["Hg", "4e", 0, 0.1252, 0.25], ["Hg", "8f", 0.0616, 0.3869, 0.6522], ["S", "8f", 0.0871, 0.3527, 0.4256], ["S", "8f", 0.1787, 0.1093, 0.7566]]}}, "measured": ["Measured at an unlisted temperature: a = 11.493 Å, b = 6.695 Å, c = 12.937 Å and β = 114.98° (Johnsen et al., Chemistry of Materials, 2011; COD 4000817). The relaxed volume is 1.8% larger. In the measured cell, the relaxed fractional coordinates put every atom within 0.10 Å of its measured place."], "notes_on_the_results": {"notes": ["Relaxed Tl₂Hg₃S₄: space group C2/c, 18 atoms in the primitive cell, 25.51 Å³ per atom, 8.24 g/cm³", "Neighbours: Tl has 4 S at 2.89 to 3.24 Å, 1 Tl at 3.43 Å and 1 Hg at 3.65 Å [TlS₄, all to one side, with angles of 74 to 161°; 1 more S at 3.66 Å]. Hg1 has 4 S (2 at 2.56 and 2 at 2.57 Å) [HgS₄ tetrahedron, angles 105 to 112°]. Hg2 has 4 S (2 at 2.34 to 2.35 and 2 at 3.10 to 3.15 Å, the nearest two 167° apart), 1 Hg at 3.39 Å and 1 Tl at 3.65 Å [HgS₄, with angles of 84 to 167°]. S1 has 3 Hg (1 at 2.34, 1 at 2.56 and 1 at 3.10 Å, the nearest two 98° apart) and 2 Tl at 3.03 and 3.24 Å. S2 has 3 Hg (1 at 2.35, 1 at 2.57 and 1 at 3.15 Å, the nearest two 101° apart) and 2 Tl at 2.89 and 3.15 Å.", "Formation energy: −0.286 eV per atom, from hcp Tl (space group P6_3/mmc), solid Hg (space group R-3m) and orthorhombic S₈ (space group Fddd).", "Magnetism: no moments.", "r²SCAN had relaxed the crystal to 26.89 Å³ per atom.", "Band gap (HSEsol): 2.25 eV, indirect, from a point near k = (0.92, 0.03, −0.53) to Γ. The least direct gap is 2.40 eV, at the zone-boundary point k = (0.5, 0.5, 0). Spin–orbit coupling, which is left out, may narrow this gap. In our tests on 202 insulators with thallium, pooled over methods from PBE and r²SCAN to hybrids and G₀W₀, it took 0.15 eV off the gap in the median, and up to 1.0. On this structure r²SCAN's gap is 1.84 eV, and its least direct gap is 2.11 eV. Here k is in the reciprocal axes of the conventional cell."]}, "run_times": {"this_calculation": ["r²SCAN single point, 2 runs (18 atoms): 4 s (15 k-points) and 15 s (24 k-points, spin-polarised) on 4 vCPUs (AMD EPYC).", "r²SCAN single point (18 atoms, 100 k-points): 7 s on 16 vCPUs (AMD EPYC).", "r²SCAN relaxation, 2 runs (18 atoms): 9 s (24 k-points, 7 steps) and 10 s (100 k-points, 2 steps) on 16 vCPUs (AMD EPYC).", "HSEsol relaxation (18 atoms, 15 k-points, 7 steps): 8.2 min on 16 vCPUs (AMD EPYC).", "r²SCAN single point with band energies, 3 runs (18 atoms, 24 k-points): from 10 s (bands at 66 k-points) to 21 s (bands at 51 k-points) on 16 vCPUs, summing to 41 s.", "r²SCAN single point with band energies, 2 runs (18 atoms, 24 k-points, bands at 17 k-points): 10 s each on 4 vCPUs (AMD EPYC).", "HSEsol single point with band energies (18 atoms, 24 k-points, bands at 4 k-points): 6.5 min on 16 vCPUs (AMD EPYC).", "Together these used 4.3 vCPU-hours."]}}